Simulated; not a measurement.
{"formula": "KGeF3", "space_group": "P2_1/m", "property": "effective masses", "method": {"name": "r²SCAN+rVV10 without spin–orbit coupling or phonons, as the bare bands' conductivity masses, averaged over each edge's carriers at 300 K", "program": "The DFT code and BoltzTraP2 26.3.1", "known_error": "In our tests against HSE06 with spin–orbit coupling, r²SCAN's mean masses were 8% off for the electrons of 12 semiconductors and 13% off for the holes of nine, which were mostly too light."}, "notes": ["The layers lie in the ab plane.", "A carrier's mass is the harmonic mean over directions.", "The distance to the next band is the least at one k-point, among the states within 0.1 eV of the edge.", "Values are capped at 50 mₑ. A heavier mass is only rough, and the interpolation's noise can make it far too light.", "Coordinates of k are in the reciprocal axes of the conventional cell.", "The remaining notes are on the crystal's structure and ground state.", "The gap of a halide in r²SCAN+rVV10 is typically 25 to 35% too narrow, by our tests."], "structure": {"cell": {"a": 4.563, "b": 5.505, "c": 7.067, "beta": 98.66}, "sites": [["K", "2e", 0.1986, 0.25, 0.3382], ["Ge", "2e", 0.3965, 0.25, 0.859], ["F", "2e", 0.7786, 0.25, 0.8032], ["F", "4f", 0.2956, 0.0136, 0.6773]], "relaxed_in": "r²SCAN+rVV10", "starting_structure": "a calculated one, made by putting other elements into a structure from the Materials Project or the Crystallography Open Database and relaxing it with the learned potential PET-OMat"}, "values": {"electron_mass_mₑ": 2.0, "electron_masses_by_direction_mₑ": {"along b": 1.0, "along a": 1.9, "normal to the ab plane": "over 50"}, "electron_mass_within_layers_mₑ": 1.3, "electron_density_of_states_mass_mₑ": 6.1, "effective_density_of_conduction_states_at_300_K_per_cm3": 3.8e+20, "conduction_bottom_at": "near k = (0.5, 0.21, −0.04)", "distance_to_the_next_conduction_band_eV": 0.75, "hole_mass_mₑ": 2.5, "hole_masses_by_direction_mₑ": {"along b": 1.2, "along a": 2.7, "normal to the ab plane": 43}, "hole_mass_within_layers_mₑ": 1.7, "hole_density_of_states_mass_mₑ": 3.8, "effective_density_of_valence_states_at_300_K_per_cm3": 1.8e+20, "valence_top_at": "zone-boundary point k = (0.5, 0, 0)", "distance_to_the_next_valence_band_eV": 1.01}, "ground_state": {"method": "r²SCAN+rVV10", "program": "dft", "energy_above_hull_meV_per_atom": 85, "magnetic_order": "none"}, "notes_on_the_results": {"notes": ["Electrons, whose edge lies at a point near k = (0.5, 0.21, −0.04): 1.01 mₑ along b, 1.87 along a and 83 normal to the ab plane, with a harmonic mean of 1.96. Within the layers the mass runs from 1.01 mₑ along b to 1.87 along a, with a harmonic mean of 1.31. Their density-of-states mass, with all bands and valleys, is 6.08 mₑ. At the edge's own wavevector, the next band lies 1.50 eV higher. Among the states within 0.1 eV of the edge, that vertical distance falls to about 0.75 eV."]}, "run_times": {"this_property": ["r²SCAN+rVV10 single point with band energies, 5 runs (10 atoms, 60 k-points): from 6 s (bands at 93 k-points) to 14 s (bands at 320 k-points) on 16 vCPUs (AMD EPYC), summing to 57 s.", "r²SCAN+rVV10 single point with band energies (10 atoms, 60 k-points, bands at 1 k-point): 7 s on 4 vCPUs (AMD EPYC).", "BoltzTraP2, band interpolation and Boltzmann transport (10 atoms, 3 bands, 591 irreducible k-points): 5 s on 4 vCPUs (Intel Xeon).", "Together these used 16 vCPU-minutes."]}}